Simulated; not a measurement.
{"formula": "Ti2VO6", "space_group": "P4_2/mnm", "property": "quasiparticle band gap", "method": {"name": "G₀W₀ from r²SCAN, without phonons or spin–orbit coupling, but for the values that name the coupling", "program": "VASP 6.6.1", "known_error": "In our tests on 16 magnetic insulators of 3d metals, G₀W₀ from r²SCAN missed the measured gap, mostly an optical one, by 0.35 eV on average and by 1.1 at worst, and was usually too narrow."}, "notes": ["The d orbitals of V are filled as in the ground state, but neither r²SCAN nor G₀W₀ has a U.", "Whether the gap is direct is judged in the zone of the magnetic cell, which is twice as large as the crystal's primitive cell and folds its bands.", "VASP gives the quasiparticle levels, in the ground state's magnetic order, and our own scripts extrapolate them in k-points and basis and interpolate them between k-points.", "The remaining notes are on the crystal's structure and ground state.", "r²SCAN+U can choose the wrong magnetic order, or give one to a crystal that really has none.", "A U can give moments to a compound with one d electron that really has none, as it does the metal SrVO₃, and VO₂, whose ions really pair."], "caution": "Some of these results are doubtful; see the notes after them.", "values": {"band_gap_eV": 1.53, "gap_type": "indirect, but nearly direct", "least_direct_gap_eV": 1.54, "numerical_error_eV": 0.2, "band_gap_with_spin_orbit_eV": 1.52, "band_gap_in_r²SCAN_eV": 0.7, "quasiparticle_weight_at_valence_top": 0.67, "quasiparticle_weight_at_conduction_bottom": 0.69}, "structure": {"cell": {"a": 4.549, "c": 8.904}, "sites": [["Ti", "4e", 0, 0, 0.3308], ["V", "2a", 0, 0, 0], ["O", "4f", 0.2968, 0.2968, 0], ["O", "8j", 0.3043, 0.3043, 0.3332]], "relaxed_in": "r²SCAN+U (U = 1.4 eV on Ti and 1 eV on V)", "starting_structure": "a calculated one from the Alexandria database"}, "ground_state": {"method": "r²SCAN+U", "program": "our DFT code", "energy_above_hull_meV_per_atom": 21, "band_gap_eV": 1.29, "magnetic_order": "antiferromagnetic"}, "notes_on_the_results": {"notes": ["Other k-points, in another valley or along a flat band, lie so near an edge in energy that whether the gap is direct is too close to tell.", "By their charge within the atoms' spheres, the states at the top are 69% V d and 17% O p, and those at the bottom 55% V d and 24% Ti d. In these runs r²SCAN's own gap is 0.70 eV, and these two states lie 0.74 eV apart in it. The electrons' permittivity ε∞, in the RPA on r²SCAN's orbitals, is 7.8 on the finest mesh. The quasiparticles' weights Z are 0.67 at the top and 0.69 at the bottom.", "Convergence: meshes of 8 and 12 k-points, with the screening and the empty bands cut off at 100 eV, put the two edge states 1.51 eV apart. Extrapolating the mesh changes that by +0.06 eV, and extrapolating the basis by −0.04 eV. These steps are numerical, and only their sum is G₀W₀'s gap. The basis's effect was found on a coarse mesh, in the chemical cell with parallel spins, with cutoffs of up to 320 eV, and carried to these states by a fit on their orbitals. The gap's numerical error is about ±0.20 eV, mostly from the basis.", "With spin–orbit coupling and the spins along c, the gap is 1.52 eV. The shifts are those of like states in PBEsol+U, at the edges' k-points and others near them in energy. They are found in a fixed potential, so any reordering of the d orbitals is left out. Self-consistent r²SCAN+U was tried first, but didn't finish, or didn't reach this state or find its like levels."]}, "run_times": {"this_property": ["Our DFT code, r²SCAN+U single point with band energies (36 atoms, 96 k-points, bands at 3 k-points, spin-polarised): 44 s on 16 vCPUs (Intel Xeon)."]}}